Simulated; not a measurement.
{"fragment": "SiH3", "formula": "SiH3", "covered_by": "Si*, 14 in the cell, or 13.4 a nm²", "face": "δ-Ni₂Si(100)", "about": "Part of a network of reactions for the thermal atomic layer deposition of Ni2Si on itself. The slab was cut from the crystal at rev-vdW-DF2's lattice (a = 5.016, b = 3.715, c = 7.040 Å), and is 6.9 Å thick, with its lowest 44% of atoms held and Ni outermost. In rev-vdW-DF2 it had the lowest surface energy, by only 1 to 3%, of 57 endings of 9 low-index faces that aren't polar, each in its smallest cell, at chemical potentials midway between those of the film's equilibria with its two neighbouring solids. In rev-vdW-DF2's tests of this slab with Cl, CO and an adatom, a finer k-mesh than the energies' moved an energy of adsorption by up to 0.007 eV (0.5%), a wider cell (where the site was the same) by 0.009 eV (0.7%), and more held layers by 0.07 eV (5.0%), where the percentages are of those energies' mean size. The film is taken to be this form of the crystal, though it may grow in another, or be amorphous.", "method": "Plane-wave PAW DFT in our DFT code. rev-vdW-DF2 made the structures and vibrations, from starts that learned potentials proposed, and r²SCAN+rVV10, optB88-vdW and RPBE are single points on those structures. optB88-vdW is close kin to rev-vdW-DF2, so their agreement shows little. RPBE has no dispersion, so it binds large fragments too weakly, to the slab and to each other. A star marks what is adsorbed. Energies are electronic, with no zero-point energy unless they say so. PET-MAD ran with D3 dispersion. The slab is Ni48Si24, with its lowest 32 atoms held, in a cell of 1.05 nm² by 25 Å, with a dipole correction. Its k-mesh is 2×2 shifted for structures and 3×3 for energies, which are extrapolated from a Gaussian smearing of 0.2 eV. Each energy had a search for lower electronic states. rev-vdW-DF2's also tested for a magnet, and the other methods have spin only where it found one. In a bond or a structure the slab's atoms are marked (s) and the layer's (l), and z is from the slab's highest atom under the layer alone. Atoms count as bonded within 1.22 times the sum of their covalent radii plus 0.1 Å, and hollows of different stacking aren't told apart. Wavenumbers are with the slab held still, so by the reduced mass the stretch of a bond to one of its atoms is too low, by up to about half where that atom is much the lighter. The layer is held still too, so the stretch of a heavy atom's bond to one of its light atoms can be several times too low. The layer serves as the surface. Its atoms stay near their places in the lowest arrangement found in which all touch the slab, and none of the slab's moves by over about 1.8 Å. Each energy is taken against that layer alone. Whatever the equation names is added to the whole layer. Whether such a layer would form, or last at a process's temperature, isn't tested here.", "the_layer_alone_in_rev-vdW-DF2": {"copies_by_their_bonds": {"Si to 2 Ni": 4, "Si to 3 Ni and 2 Si": 4, "Si to 2 Ni and 1 Si": 2, "Si to 3 Ni and 1 Si": 2, "Si to 1 Ni": 2}, "contacts_of_bonding_length_between_copies": {"Si–Si": 18}}, "known_errors": ["Against 9 binding energies of H, O and small molecules on Ru, Rh and Ir, derived from measurements, the mean absolute error was 0.33 eV (29% of the mean size) in rev-vdW-DF2, 0.49 (43%) in r²SCAN+rVV10, 0.33 (29%) in optB88-vdW and 0.29 (25%) in RPBE. In rev-vdW-DF2, all of them were too strong. RPBE's error is mostly that of NH₃ and two alkanes, which it binds too weakly or not at all. In rev-vdW-DF2, 7 differences between them of over 0.2 eV (0.61 on average) were 25% off, and 100% had the right sign. So rev-vdW-DF2 missed our pass mark (0.2 eV and 25%, with differences under 50% off and 85% right in sign). Trends between faces are barely tested. No measured case had a halogen, a precursor or a large ligand, or was on Mo or a compound.", "That check is of clean faces. Among spectators only two values were checked, water's binding among O on Ru and CO's barrier to burning among O on Rh (with 0.44 of a layer, against the measured 0.5), and the mean absolute error was 0.18 eV (20% of the mean size) in rev-vdW-DF2, 0.33 (37%) in r²SCAN+rVV10, 0.18 (21%) in optB88-vdW and 0.27 (30%) in RPBE. These are too few for a pass.", "A lower arrangement may exist. A fragment that is no step's reactant has seldom had such a start.", "Of 161 random states and tops on covered faces, a search twice as long from another seed found one lower by over 0.1 eV for 29 (18%), by 1.12 eV at most, and only a higher one for 25. It found one for 1 of the 2 that had none.", "In 14 random cases with no spin in the narrower cells, VASP's r²SCAN+rVV10 gave the saddles' heights over their two ends within 0.008 eV of this program's on average (1.0% of their mean size), and 0.04 eV at worst."], "search": "The learned potential PET-MAD relaxed 32 starts, and then 16 changes to the lowest. Another learned potential relaxed the lowest again, with more starts. DFT relaxed 2 of the proposed structures.", "reaction": "SiH4(g) → SiH3* + 0.5 H2(g)", "its_energy_eV": {"covered": {"rev-vdW-DF2": -0.9, "r²SCAN+rVV10": -1.16, "optB88-vdW": -0.87, "RPBE": -0.57, "range": "0.59 eV, 67% of their mean size (0.29 eV without RPBE)", "signs": "agree"}, "clean": {"rev-vdW-DF2": -1.87, "r²SCAN+rVV10": -2.19, "optB88-vdW": -1.64, "RPBE": -1.3}}, "rise_from_the_clean_face_eV": {"rev-vdW-DF2": 0.97, "r²SCAN+rVV10": 1.04, "optB88-vdW": 0.77, "RPBE": 0.73, "range": "0.31 eV, 35% of their mean size (0.27 eV without RPBE)", "signs": "agree"}, "in_rev-vdW-DF2": {"bonded": "Si to 1 Si", "bonded_on_the_clean_face": "Si to 3 Ni; H to 1 Ni (×2)", "bonds_to_the_slab_Å": {"Si1–Si(l)": [2.36]}, "own_bonds_Å": {"Si1–H2": 1.5, "Si1–H3": 1.49, "Si1–H4": 1.5}, "bader_charge_e": 0.08, "bader_charges_e": {"Si1": 2.01, "H2": -0.64, "H3": -0.64, "H4": -0.64}, "work_function_eV": {"the_layer_alone": 4.92, "with_it": 4.71}, "wavenumbers_cm-1": "64 86 113 284 470 489 830 896 908 2123 2142 2152", "structure_Å": "Si1 0.00 0.00 3.64; H2 0.72 1.32 3.65; H3 -1.43 0.22 4.01; H4 0.63 -0.91 4.65; Si(l) 0.22 -0.99 1.52"}, "notes_on_the_results": {"doubts": ["SiH3* moves an atom of the slab or the layer by 0.84 Å, so it doesn't simply lie on the face as that was cut."]}, "run_times": ["a search for a fragment's layers with the learned potential PET-MAD (97 atoms): 3,870 s on 16 vCPUs (AMD EPYC).", "anneals by molecular dynamics, and relaxations with a learned potential, and not DFT (86 atoms): 100 s on one shared H100.", "relaxations with a learned potential, and not DFT, 2 runs (86 to 90 atoms): 1 to 8 s each on one shared H100.", "rev-vdW-DF2 relaxation of a slab in our DFT code, 7 runs (86 to 90 atoms): 56 to 193 s each on 16 vCPUs (AMD EPYC, Intel Xeon).", "rev-vdW-DF2 single point on a slab in our DFT code, with a search for lower electronic states, 4 runs (86 to 90 atoms): 45 to 687 s each on 16 vCPUs (AMD EPYC, Intel Xeon).", "a search for a fragment's poses with the learned potential PET-MAD (90 atoms): 307 s on 16 vCPUs (Intel Xeon).", "r²SCAN+rVV10 single point on a slab in our DFT code, with a search for lower electronic states, 2 runs (86 to 90 atoms): 115 to 247 s each on 16 vCPUs (AMD EPYC, Intel Xeon).", "optB88-vdW single point on a slab in our DFT code, with a search for lower electronic states, 2 runs (86 to 90 atoms): 66 to 148 s each on 16 vCPUs (Intel Xeon).", "RPBE single point on a slab in our DFT code, with a search for lower electronic states, 2 runs (86 to 90 atoms): 43 to 58 s each on 16 vCPUs (AMD EPYC).", "rev-vdW-DF2 force constants of an adsorbate by finite differences in our DFT code (90 atoms): 369 s on 16 vCPUs (Intel Xeon)."]}